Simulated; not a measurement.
{"formula": "Ca5PdAg2", "space_group": "Pbam", "property": "orbital make-up of the electronic states", "method": {"name": "r²SCAN, with Löwdin's projections of the states", "program": "our DFT code", "known_error": "In our tests on 61 crystals, our DFT code and VASP agreed within 0.05 eV on a centre and 1 point on a share nine times in ten, but another choice of orbitals often changes a share by 10 to 60% of itself, and typically moves a centre by 0.1 eV, or by 0.3 for an early metal's d and 0.7 for a metal's p."}, "notes": ["Our DFT code projects the states on free atoms' orbitals, made orthogonal by Löwdin's method, and our own script averages over energy, so counts and shares are approximate.", "A shell's centre is the mean energy of the middle 80% of its filled states, over all its element's atoms, and its marks are the means around their 10% and 90% points. Its count includes its share of the bonds, so a formally empty shell has one too.", "Energies are from the Fermi level, and states are counted down to −12 eV. A shell may have gaps between its marks, so its centre is a mean and needn't be a level. Weight in a distant band can pull a mark far out, and the centre too.", "Densities of states are of both spins, and are converged to about 5%, except beside narrow peaks and in dips. Those at the Fermi level are averaged over about 0.1 eV, so beside a steep edge they take in its tail.", "The empty d shell of Ca is projected on for the shares, and not for the counts.", "The d shell of Ca is wide enough to take in part of the neighbours' states, so its weight at the Fermi level can be too high."], "caution": "Some of these results are doubtful; see the notes after them.", "values": {"filled_shells": {"Pd 4d": {"electrons_per_atom": 9.7, "centre_eV": -3.16, "lower_mark_eV": -3.4, "upper_mark_eV": -2.9}, "Ag 4d": {"electrons_per_atom": 9.9, "centre_eV": -5.02, "lower_mark_eV": -5.1, "upper_mark_eV": -4.9}}, "states_at_the_fermi_level_per_eV_per_atom": 0.55, "mean_states_per_eV_per_atom_in_ranges_from_the_fermi_level": {"−1.5 to 0 eV": 0.45, "−0.3 to 0 eV": 0.49, "0 to 0.3 eV": 0.63, "0 to 1.5 eV": 0.88}, "shares_at_the_fermi_level_percent": {"Ca 3d": 50, "Pd 4d": 1, "Ag 4d": 1, "the rest": 48}, "states_at_the_fermi_level_per_eV_per_atom_of_its_element": {"Ca 3d": 0.44, "Pd 4d": 0.049, "Ag 4d": 0.022}}, "structure": {"cell": {"a": 7.936, "b": 12.646, "c": 4.602}, "sites": [["Ca", "2a", 0, 0, 0], ["Ca", "4g", 0.1558, 0.2979, 0], ["Ca", "4h", 0.1783, 0.5838, 0.5], ["Pd", "2c", 0, 0.5, 0], ["Ag", "4h", 0.0572, 0.8325, 0.5]], "relaxed_in": "r²SCAN", "starting_structure": "a calculated one from the Alexandria database"}, "ground_state": {"method": "r²SCAN", "program": "our DFT code", "energy_above_hull_meV_per_atom": 35, "magnetic_order": "none"}, "notes_on_the_results": {"notes": ["Within 1.5 eV of the Fermi level the density of states, per eV and atom and averaged over about 0.1 eV, is highest (1.23) at +1.35 eV. Within 1.5 eV of the Fermi level it is lowest (0.29) at the lower end of that range.", "The rest of the states lies in shells that aren't named, such as most elements' outer s, or in no orbital, as between the atoms. At the Fermi level it is so large that the named shells are a poor description. Most metals' empty p shells aren't projected on, so their neighbours' counts and shares take in part of that weight."]}, "run_times": {"this_property": ["Our DFT code, r²SCAN single point with density of states, 2 runs (16 atoms, 120 k-points, 756-point k-mesh for the density of states): 50 to 55 s each on 16 vCPUs (AMD EPYC).", "Of these, the runs added for the analysis of the shells (methods run: r²SCAN) used 15 vCPU-minutes.", "Of these, the runs added for the analysis of the Fermi level (methods run: r²SCAN) used 13 vCPU-minutes.", "A calculation may also rest on runs that weren't added for it."]}}